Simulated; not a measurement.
{"material": "amorphous Si₀.₉Zn₀.₁O₁.₉ on monolayer MoS₂", "family": "amorphous insulators on monolayer channels", "design": {"channel": "MoS2", "host": "Si", "guest": "Zn", "share": 0.1, "nitrogen": 0}, "what": "one periodic stack of amorphous Si₀.₉Zn₀.₁O₁.₉ and monolayer MoS₂, with two interfaces", "formula": "Mo12Zn4H8O88S24Si40", "method": "A stack is periodic, with one perfect trigonal prismatic sheet of 12 formula units between the two faces of a film of the insulator. The film was melted and quenched alone by the learned potential PET-MAD, with every mass set to 25 u, and four hydrogens on each face, which extra anions balance (two H₂O in an oxide). Restraints kept it within 21 Å, the anions apart, and each hydrogen on an anion near its face. That potential, with D3's dispersion, laid the sheet on the film and set the stack's height. Then r²SCAN+rVV10 relaxed its atoms for up to about eight steps at Γ, and r²SCAN at one other k-point lined up the sheet and the film's middle by the potentials at their atoms. The insulator's edges are medians over 6 cells of the glass alone, which PET-MAD quenched and r²SCAN relaxed. They are from PBE0 with 1/ε∞ of exact exchange, in one snapshot of PET-MAD's zero-point and 300 K vibrations. The sheet is cut from the 2H crystal, as r²SCAN+rVV10 relaxes that. Its edges are the free sheet's in HSE06, each moved as spin–orbit coupling moves r²SCAN's. The code is our DFT code, but for the crystal, the spin–orbit shifts and the glass's ε∞, which are VASP's.", "check_against_measurements": {"summary": "This method failed its check, against 20 barriers for holes by photoemission on MoS₂ and WS₂ of one or more layers. A change of insulator was 1.31 eV off (root mean square), where 0.5 was allowed and predicting no change gives 1.28. The values were 1.0 eV off, and the worst, one each of TiO₂ and ZnO, 2.5 eV. Three changes of channel on silica were 0.95 eV off, against 0.57. Six conduction edges by internal photoemission were from 0.4 eV too low to 1.4 eV too high. These figures are from before hydrogen was tethered to the anions in the melt. The channel's gap, which the barrier for electrons subtracts, is unchecked, as are the density, the permittivity and the bonds.", "properties": {}}, "caveats": ["The barriers rest on the dipoles of the film's faces, which the potential and the assumed amount of hydrogen set, and the standard errors leave that out. The potential feels no long-range field, and nothing keeps a film unpolarised. So a stack's barriers are for the film's middle, between faces whose own can differ by 2 eV. An insulator that is grown on a sheet may meet it quite differently, and its screening of the sheet's gap isn't included.", "A stack has a gap if r²SCAN gives it over 0.3 eV at its one k-point. The others are averaged in, and the mean is unsound if they are the majority.", "By our own rule, a cell is partly crystallised if its cations' strongest Bragg peak is over half a perfect crystal's. Glassy ones have 0.15 to 0.4 of it, and some lie between.", "The hybrid's gaps of these glasses can miss those of real films by about 2 eV either way. Silica's is 9.9 eV against a measured 8.9 (Afanas'ev and Stesmans, 2000).", "The quick quench leaves defects in some films, such as molecules of water, or silicon with under four anions."], "against_photoemission": "This very pair wasn't compared. In the check's SiO₂ on monolayer MoS₂, the insulator's conduction edge over the channel's valence edge is 1.41 eV above one group's measured value. In the check's SiO₂ on multilayer MoS₂, the insulator's conduction edge over the channel's valence edge is 0.97 eV above one group's measured value. This design may miss by another amount.", "this_stack": {"electron_barrier_ev": 2.659, "hole_barrier_ev": 4.149, "r2scan_gap_at_one_k_point_ev": 2.112}, "mean_of_all_stacks": {"electron_barrier_ev": 2.503, "hole_barrier_ev": 4.311, "percent_with_a_gap": 100.0}, "partly_crystallised": false, "strongest_bragg_peak_of_the_cations": 0.234, "closest_pair_across_without_hydrogen": {"atoms": "S–Zn", "angstrom": 2.66}, "hydrogens_on_no_anion": 0, "oxygens_with_two_or_more_hydrogens": 0, "silicons_with_under_four_anions": 0, "quench_ps": 13.8, "structure_from_learned_potential": {"lattice_angstrom": [[11.0, 0.0, 0.0], [-5.5, 9.526, 0.0], [0.0, 0.0, 28.343]], "sites_fractional": [["Mo", 0.1767, 0.6763, 0.0565], ["S", 0.8446, 0.3438, 0.0025], ["S", 0.8435, 0.3425, 0.1121], ["Mo", 0.3427, 0.01, 0.0565], ["S", 0.0093, 0.6762, 0.0024], ["S", 0.011, 0.6768, 0.1122], ["Mo", 0.1767, 0.176, 0.0566], ["S", 0.8463, 0.8423, 0.0024], ["S", 0.8428, 0.8435, 0.1116], ["Mo", 0.3424, 0.5083, 0.0556], ["S", 0.0103, 0.1766, 0.0017], ["S", 0.0097, 0.1757, 0.1115], ["Mo", 0.5098, 0.8444, 0.0549], ["S", 0.175, 0.5086, 0.0015], ["S", 0.1775, 0.5098, 0.1112], ["Mo", 0.5093, 0.3425, 0.0567], ["S", 0.1759, 0.0091, 0.002], ["S", 0.1775, 0.0111, 0.1118], ["Mo", 0.6773, 0.6759, 0.0565], ["S", 0.3431, 0.3412, 0.0013], ["S", 0.3432, 0.344, 0.1112], ["Mo", 0.8436, 0.0098, 0.0562], ["S", 0.5105, 0.6756, 0.0008], ["S", 0.5085, 0.6783, 0.1092], ["Mo", 0.6765, 0.1775, 0.0567], ["S", 0.3416, 0.8436, 0.0011], ["S", 0.3449, 0.8442, 0.1107], ["Mo", 0.8435, 0.509, 0.0575], ["S", 0.5095, 0.1766, 0.0018], ["S", 0.509, 0.1766, 0.1116], ["Mo", 0.0112, 0.8433, 0.0575], ["S", 0.6776, 0.5081, 0.0024], ["S", 0.6754, 0.5095, 0.1119], ["Mo", 0.0098, 0.3424, 0.0569], ["S", 0.6779, 0.0134, 0.0015], ["S", 0.6755, 0.0092, 0.1108], ["O", 0.5205, 0.7213, 0.4464], ["Si", 0.646, 0.8862, 0.7754], ["O", 0.1921, 0.5984, 0.304], ["O", 0.9444, 0.3233, 0.4699], ["Si", 0.9166, 0.4053, 0.7681], ["Si", 0.6015, 0.138, 0.5555], ["O", 0.0403, 0.0178, 0.6699], ["O", 0.8773, 0.0571, 0.283], ["O", 0.6253, 0.043, 0.2792], ["O", 0.7845, 0.8222, 0.6338], ["O", 0.3419, 0.2371, 0.3632], ["O", 0.0225, 0.8464, 0.6017], ["O", 0.8221, 0.4817, 0.4656], ["O", 0.1109, 0.2023, 0.5688], ["O", 0.3097, 0.96, 0.7376], ["Zn", 0.6863, 0.709, 0.9061], ["O", 0.611, 0.4653, 0.6289], ["O", 0.4731, 0.0229, 0.5205], ["Si", 0.0884, 0.1364, 0.5175], ["O", 0.3529, 0.7399, 0.7236], ["O", 0.3822, 0.4678, 0.3203], ["O", 0.871, 0.5804, 0.3423], ["O", 0.5107, 0.1977, 0.6536], ["Si", 0.6545, 0.7535, 0.2368], ["Si", 0.7856, 0.1252, 0.7099], ["Zn", 0.5, 0.021, 0.4504], ["Si", 0.0553, 0.1697, 0.68], ["Si", 0.7538, 0.052, 0.2495], ["O", 0.7229, 0.3271, 0.9027], ["Si", 0.2939, 0.8355, 0.7026], ["O", 0.31, 0.9279, 0.8276], ["Zn", 0.3894, 0.6438, 0.6038], ["O", 0.0038, 0.481, 0.2349], ["Si", 0.9945, 0.6537, 0.381], ["Si", 0.0019, 0.7034, 0.7276], ["O", 0.7213, 0.8847, 0.9171], ["O", 0.0179, 0.5315, 0.4053], ["Si", 0.4294, 0.6486, 0.7186], ["O", 0.2193, 0.327, 0.813], ["O", 0.6195, 0.3643, 0.3621], ["O", 0.0655, 0.8068, 0.7742], ["Si", 0.2472, 0.3158, 0.5989], ["Si", 0.9386, 0.8594, 0.6486], ["O", 0.1307, 0.2325, 0.3185], ["O", 0.2324, 0.7232, 0.2193], ["O", 0.7573, 0.3763, 0.2791], ["Si", 0.2701, 0.3273, 0.3499], ["O", 0.3929, 0.2691, 0.858], ["O", 0.3179, 0.6841, 0.389], ["O", 0.4019, 0.7746, 0.5611], ["Si", 0.3493, 0.8523, 0.5288], ["Si", 0.8414, 0.167, 0.491], ["Si", 0.5724, 0.6105, 0.4328], ["O", 0.1305, 0.7244, 0.6939], ["O", 0.4678, 0.1168, 0.3266], ["O", 0.6115, 0.0177, 0.3704], ["Si", 0.181, 0.3719, 0.7632], ["O", 0.1793, 0.2971, 0.6511], ["O", 0.6421, 0.5287, 0.2955], ["O", 0.9017, 0.1536, 0.6702], ["O", 0.1231, 0.133, 0.8793], ["O", 0.5694, 0.1548, 0.834], ["O", 0.9286, 0.0911, 0.502], ["O", 0.2001, 0.8365, 0.5408], ["O", 0.8191, 0.2078, 0.2252], ["O", 0.8031, 0.7569, 0.234], ["O", 0.3574, 0.2583, 0.599], ["O", 0.5994, 0.6249, 0.3761], ["O", 0.585, 0.2717, 0.566], ["Si", 0.8555, 0.645, 0.4687], ["O", 0.3254, 0.4926, 0.7392], ["O", 0.5318, 0.9371, 0.7841], ["O", 0.208, 0.0814, 0.7967], ["O", 0.3508, 0.8134, 0.4704], ["O", 0.1989, 0.2551, 0.4812], ["Si", 0.7242, 0.4579, 0.3205], ["Si", 0.4751, 0.2153, 0.3708], ["O", 0.8263, 0.2733, 0.734], ["Si", 0.0601, 0.8501, 0.5464], ["O", 0.6564, 0.5392, 0.8914], ["O", 0.9539, 0.7265, 0.423], ["O", 0.6924, 0.9107, 0.2186], ["O", 0.6273, 0.0587, 0.6914], ["Si", 0.1709, 0.576, 0.2472], ["O", 0.3914, 0.8527, 0.3174], ["Si", 0.6836, 0.9558, 0.8749], ["O", 0.0769, 0.4353, 0.7719], ["Si", 0.7301, 0.2461, 0.8565], ["O", 0.5914, 0.0519, 0.6019], ["O", 0.3121, 0.4681, 0.5778], ["O", 0.2578, 0.4979, 0.2313], ["O", 0.4454, 0.4543, 0.4466], ["O", 0.8399, 0.3591, 0.8193], ["O", 0.2156, 0.3662, 0.3972], ["O", 0.7756, 0.1285, 0.8711], ["O", 0.9327, 0.7202, 0.5172], ["O", 0.7103, 0.6459, 0.4624], ["O", 0.0969, 0.9946, 0.519], ["O", 0.9166, 0.5438, 0.7476], ["Si", 0.5245, 0.0592, 0.6517], ["O", 0.4697, 0.1492, 0.4207], ["Si", 0.2354, 0.2011, 0.8362], ["Si", 0.2768, 0.3965, 0.4508], ["O", 0.7776, 0.0071, 0.7465], ["O", 0.8935, 0.124, 0.3726], ["Si", 0.8781, 0.3447, 0.2604], ["O", 0.541, 0.6284, 0.2039], ["O", 0.7243, 0.0701, 0.4497], ["O", 0.1425, 0.7638, 0.3574], ["O", 0.0983, 0.2258, 0.734], ["O", 0.5191, 0.9206, 0.8753], ["O", 0.2611, 0.5311, 0.4676], ["O", 0.5842, 0.7251, 0.2905], ["Zn", 0.6429, 0.6403, 0.6424], ["O", 0.375, 0.9144, 0.6551], ["O", 0.7904, 0.2864, 0.3981], ["Si", 0.5499, 0.5876, 0.3217], ["Si", 0.3578, 0.6838, 0.4437], ["Si", 0.2182, 0.944, 0.7846], ["O", 0.9154, 0.7489, 0.6926], ["O", 0.7049, 0.881, 0.8277], ["Si", 0.8934, 0.4075, 0.4356], ["Si", 0.5219, 0.0071, 0.3225], ["O", 0.9422, 0.3107, 0.307], ["O", 0.4725, 0.6456, 0.6641], ["Si", 0.4759, 0.9826, 0.8298], ["Si", 0.7597, 0.1265, 0.3947], ["Si", 0.2604, 0.7232, 0.3423], ["O", 0.5726, 0.7331, 0.7505], ["Si", 0.5184, 0.3086, 0.613], ["O", 0.7496, 0.1812, 0.5315], ["Si", 0.9657, 0.1809, 0.3207], ["H", 0.1755, 0.7316, 0.1951], ["H", 0.4415, 0.5941, 0.2088], ["H", 0.2829, 0.4586, 0.2576], ["H", 0.7961, 0.6686, 0.2419], ["H", 0.5632, 0.4775, 0.8791], ["H", 0.0392, 0.1391, 0.8769], ["H", 0.7102, 0.4091, 0.8993], ["H", 0.4501, 0.2274, 0.8503]]}, "structure_after_r2scan": {"lattice_angstrom": [[11.0, 0.0, 0.0], [-5.5, 9.526, 0.0], [0.0, 0.0, 28.343]], "sites_fractional": [["Mo", 0.2724, 0.7135, 0.0579], ["S", 0.9375, 0.3796, 0.0031], ["S", 0.9387, 0.3801, 0.1137], ["Mo", 0.4377, 0.0463, 0.0585], ["S", 0.1049, 0.7131, 0.0031], ["S", 0.1054, 0.714, 0.1129], ["Mo", 0.2713, 0.2133, 0.0582], ["S", 0.939, 0.8808, 0.0024], ["S", 0.9379, 0.8803, 0.1129], ["Mo", 0.4374, 0.5453, 0.058], ["S", 0.1049, 0.2137, 0.0029], ["S", 0.104, 0.2129, 0.1132], ["Mo", 0.6055, 0.8814, 0.0575], ["S", 0.271, 0.546, 0.0028], ["S", 0.2712, 0.5462, 0.1129], ["Mo", 0.6043, 0.3799, 0.0584], ["S", 0.2719, 0.0471, 0.003], ["S", 0.2709, 0.0466, 0.1134], ["Mo", 0.7732, 0.7133, 0.0576], ["S", 0.4378, 0.3788, 0.0029], ["S", 0.4376, 0.3802, 0.1135], ["Mo", 0.9378, 0.0468, 0.0578], ["S", 0.6038, 0.7113, 0.0032], ["S", 0.607, 0.7145, 0.1116], ["Mo", 0.7713, 0.2142, 0.0587], ["S", 0.4381, 0.8808, 0.0027], ["S", 0.4391, 0.8797, 0.1132], ["Mo", 0.9383, 0.546, 0.0584], ["S", 0.6038, 0.2127, 0.0037], ["S", 0.6039, 0.2133, 0.1138], ["Mo", 0.1049, 0.8807, 0.058], ["S", 0.7724, 0.545, 0.0032], ["S", 0.7717, 0.5472, 0.1134], ["Mo", 0.1043, 0.3798, 0.0581], ["S", 0.772, 0.0502, 0.0032], ["S", 0.7714, 0.0465, 0.1131], ["O", 0.4915, 0.7083, 0.4468], ["Si", 0.6358, 0.8838, 0.7738], ["O", 0.1595, 0.5784, 0.3046], ["O", 0.9199, 0.3078, 0.4665], ["Si", 0.9066, 0.4037, 0.7673], ["Si", 0.5769, 0.1297, 0.5526], ["O", 0.0284, 0.0154, 0.6692], ["O", 0.8507, 0.0487, 0.2768], ["O", 0.6076, 0.036, 0.2889], ["O", 0.7678, 0.8215, 0.6364], ["O", 0.3034, 0.2204, 0.3628], ["O", 0.9979, 0.8351, 0.6015], ["O", 0.7951, 0.4661, 0.4655], ["O", 0.0903, 0.1904, 0.5703], ["O", 0.3018, 0.9602, 0.7373], ["Zn", 0.675, 0.705, 0.914], ["O", 0.5948, 0.4642, 0.6239], ["O", 0.447, 0.011, 0.5189], ["Si", 0.0644, 0.1246, 0.519], ["O", 0.341, 0.7381, 0.7215], ["O", 0.3462, 0.4554, 0.3233], ["O", 0.8331, 0.5697, 0.3419], ["O", 0.4996, 0.1986, 0.6512], ["Si", 0.5904, 0.7374, 0.2336], ["Si", 0.7743, 0.1247, 0.7085], ["Zn", 0.4601, 0.0035, 0.4471], ["Si", 0.0433, 0.1674, 0.6798], ["Si", 0.7156, 0.0407, 0.2495], ["O", 0.7254, 0.3243, 0.9033], ["Si", 0.2833, 0.836, 0.7018], ["O", 0.3039, 0.9261, 0.8275], ["Zn", 0.3671, 0.634, 0.6034], ["O", 0.96, 0.4717, 0.2374], ["Si", 0.9597, 0.6366, 0.3797], ["Si", 0.9922, 0.7036, 0.7278], ["O", 0.7252, 0.8888, 0.9153], ["O", 0.9801, 0.5098, 0.4015], ["Si", 0.4164, 0.6456, 0.7171], ["O", 0.2094, 0.3244, 0.8125], ["O", 0.5824, 0.3548, 0.3636], ["O", 0.0587, 0.8066, 0.7743], ["Si", 0.2289, 0.3093, 0.5982], ["Si", 0.9224, 0.856, 0.6496], ["O", 0.0948, 0.222, 0.318], ["O", 0.2059, 0.7014, 0.2218], ["O", 0.7137, 0.3597, 0.2809], ["Si", 0.2325, 0.3124, 0.3508], ["O", 0.3931, 0.2755, 0.855], ["O", 0.287, 0.6697, 0.3889], ["O", 0.377, 0.7637, 0.5603], ["Si", 0.3235, 0.8412, 0.5284], ["Si", 0.8178, 0.154, 0.4899], ["Si", 0.5431, 0.5978, 0.4319], ["O", 0.1195, 0.7271, 0.693], ["O", 0.4345, 0.1025, 0.3296], ["O", 0.5625, 0.9944, 0.3775], ["Si", 0.1701, 0.3689, 0.763], ["O", 0.1676, 0.2954, 0.651], ["O", 0.6026, 0.5159, 0.2951], ["O", 0.8912, 0.1531, 0.6689], ["O", 0.1288, 0.1367, 0.8811], ["O", 0.5627, 0.1529, 0.8346], ["O", 0.9047, 0.0811, 0.5048], ["O", 0.1733, 0.8233, 0.5402], ["O", 0.7709, 0.1952, 0.2254], ["O", 0.7333, 0.7325, 0.2246], ["O", 0.3396, 0.253, 0.5976], ["O", 0.571, 0.6186, 0.3753], ["O", 0.5609, 0.2637, 0.5624], ["Si", 0.8264, 0.6289, 0.4687], ["O", 0.3137, 0.4906, 0.7387], ["O", 0.5224, 0.9354, 0.7831], ["O", 0.2019, 0.0809, 0.797], ["O", 0.3212, 0.8, 0.4699], ["O", 0.1737, 0.2432, 0.4825], ["Si", 0.6848, 0.4469, 0.321], ["Si", 0.4393, 0.2044, 0.3724], ["O", 0.816, 0.2729, 0.7327], ["Si", 0.0332, 0.8368, 0.5462], ["O", 0.6418, 0.5317, 0.9021], ["O", 0.9251, 0.7101, 0.4231], ["O", 0.6359, 0.8993, 0.2193], ["O", 0.617, 0.0607, 0.6889], ["Si", 0.1282, 0.5522, 0.2483], ["O", 0.3571, 0.8381, 0.3173], ["Si", 0.6807, 0.9531, 0.8729], ["O", 0.0663, 0.4328, 0.7712], ["Si", 0.7251, 0.2437, 0.8561], ["O", 0.5736, 0.0481, 0.5994], ["O", 0.289, 0.4597, 0.5756], ["O", 0.194, 0.4553, 0.2306], ["O", 0.4137, 0.4412, 0.4439], ["O", 0.8297, 0.3583, 0.8181], ["O", 0.1754, 0.346, 0.3987], ["O", 0.7713, 0.1257, 0.868], ["O", 0.9046, 0.707, 0.5169], ["O", 0.6799, 0.628, 0.4615], ["O", 0.0709, 0.9817, 0.5188], ["O", 0.9082, 0.5432, 0.7471], ["Si", 0.5121, 0.0592, 0.6499], ["O", 0.4344, 0.1419, 0.4231], ["Si", 0.2326, 0.203, 0.836], ["Si", 0.2456, 0.3827, 0.451], ["O", 0.7657, 0.0053, 0.7443], ["O", 0.8475, 0.0983, 0.3677], ["Si", 0.8346, 0.3311, 0.2609], ["O", 0.4654, 0.6216, 0.202], ["O", 0.7036, 0.0501, 0.4499], ["O", 0.1085, 0.7459, 0.3564], ["O", 0.0866, 0.2228, 0.7337], ["O", 0.5156, 0.9172, 0.8743], ["O", 0.2317, 0.5183, 0.4679], ["O", 0.5391, 0.7097, 0.2898], ["Zn", 0.6292, 0.6371, 0.6416], ["O", 0.3624, 0.9151, 0.654], ["O", 0.7504, 0.2634, 0.3987], ["Si", 0.5125, 0.5764, 0.3217], ["Si", 0.3288, 0.6701, 0.4436], ["Si", 0.2122, 0.9437, 0.7849], ["O", 0.9022, 0.7471, 0.6935], ["O", 0.6968, 0.877, 0.8252], ["Si", 0.8606, 0.3886, 0.434], ["Si", 0.4862, 0.991, 0.3265], ["O", 0.9034, 0.2953, 0.3061], ["O", 0.4552, 0.6371, 0.6624], ["Si", 0.4703, 0.9807, 0.83], ["Si", 0.7226, 0.1039, 0.3954], ["Si", 0.2272, 0.7056, 0.3419], ["O", 0.5613, 0.7315, 0.7479], ["Si", 0.5017, 0.3052, 0.6101], ["O", 0.7244, 0.176, 0.5278], ["Si", 0.9285, 0.1655, 0.3177], ["H", 0.1741, 0.7126, 0.1912], ["H", 0.3665, 0.5731, 0.2106], ["H", 0.2032, 0.3952, 0.2533], ["H", 0.7254, 0.6422, 0.2287], ["H", 0.55, 0.4713, 0.8884], ["H", 0.0404, 0.1344, 0.8808], ["H", 0.7082, 0.4036, 0.9023], ["H", 0.4493, 0.2325, 0.8477]]}, "definitions": "The barrier for holes is the channel's valence edge less the insulator's, and that for electrons is the insulator's conduction edge less the channel's. By our own rule, the glass's valence edge passes over one filled level for every 20 anions, which in oxides usually puts it 0.2 to 0.7 eV under the highest, and with nitrogen can put it further. Its conduction edge passes over up to as many empty levels that are spread over fewer than ten atoms.", "run_times": ["r²SCAN and HSE06 on the channel in our DFT code, 2 runs (3 to 12 atoms): 8 to 30 s each on 16 vCPUs (AMD EPYC, Intel Xeon).", "melt, quench and vibrations of the glass with PET-MAD, 6 runs (116 atoms): 1,247 to 2,965 s each on 4 vCPUs (AMD EPYC, Intel Xeon).", "r²SCAN relaxation of the glass in our DFT code, 6 runs (116 atoms): 167 to 259 s each on 16 vCPUs (AMD EPYC, Intel Xeon).", "levels of the glass in our DFT code, once with HSE06 and twice with dielectric-dependent PBE0, 6 runs (116 atoms): 216 to 389 s each on 16 vCPUs (AMD EPYC, Intel Xeon).", "melt and quench of the film with PET-MAD, 16 runs (140 atoms): 1,826 to 2,728 s each on 4 vCPUs (AMD EPYC).", "relaxation of the sheet on the film with PET-MAD and D3, 16 runs (176 atoms): 410 to 1,169 s each on 4 vCPUs (AMD EPYC).", "r²SCAN+rVV10 relaxation of the stack in our DFT code, 16 runs (176 atoms): 52 to 173 s each on 16 vCPUs (AMD EPYC, Intel Xeon)."]}